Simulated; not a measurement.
{"formula": "V4Cr2Zn3C3", "space_group": "C2/c", "property": "magnetic ground state among collinear orders", "method": {"name": "r²SCAN", "program": "dft", "known_error": "On metals of V to Ni other than oxides and halides in our tests, it told rightly whether a magnet has a net moment or is an antiferromagnet in 82 of 96, made strong magnets' net moments 14% too large on average, and gave moments to 13 of 22 that have no magnetic order. Its competing phases and elements may have used any of our builds. Put on one zero, their energies agreed within 0.13 meV per atom in nine of ten, but about one magnetic run in fifty ended in another state."}, "notes": ["The moments are spins alone, and a site's is that within a sphere whose radius is about 0.4 of its atom's shortest bond.", "A label such as V1 counts that element's sites, in the structure's order.", "r²SCAN puts the magnetic metals Cr, Fe and Co too low in energy beside many of their compounds, so one that has been made can seem unstable, most of all where that element is among its competing phases.", "Plain r²SCAN's moments in the antiferromagnetic metals that we tested were about right where the measured ones are large, but 1 to 2 μB too high where those are about 2 μB or less. Plain r²SCAN also gives moments, small or large, to many metals that have no magnetic order."], "caution": "Some of these results are doubtful; see the notes after them.", "structure": {"cell": {"a": 8.682, "b": 5.001, "c": 13.332, "beta": 102.62}, "sites": [["V", "8f", 0.111, 0.0872, 0.0838], ["V", "8f", 0.2236, 0.0831, 0.4167], ["Cr", "8f", 0.0542, 0.4156, 0.9126], ["Zn", "4e", 0, 0.926, 0.25], ["Zn", "8f", 0.1729, 0.4136, 0.2503], ["C", "4c", 0.25, 0.25, 0], ["C", "8f", 0.0842, 0.2494, 0.5003]], "relaxed_in": "r²SCAN", "starting_structure": "a calculated one from the Open Quantum Materials Database"}, "values": {"magnetic_order": "antiferromagnetic", "kind_of_order_is_decided_in_this_method": true, "net_moment_μB_per_formula_unit": 0.0, "site_moments_μB": {"V1": [0.36, -0.36], "V2": [0.21, -0.21], "Cr": [1.94, -1.94], "C2": [0.05, -0.05]}, "list_of_orders": [{"order": "the ground state's order (spins opposed in none of the Cr–Cr pairs at 2.83 Å, all at 4.03 Å and all at 4.23 Å)", "energy_meV_per_magnetic_atom": -159}, {"order": "spins opposed in none of the Cr–Cr pairs at 2.83 Å, all at 4.03 Å and none at 4.23 Å", "energy_meV_per_magnetic_atom": -87}, {"order": "spins opposed in all of the Cr–Cr pairs at 2.83 Å, none at 4.03 Å and all at 4.23 Å", "energy_meV_per_magnetic_atom": -84}, {"order": "spins opposed in all of the Cr–Cr pairs at 2.83 Å, all at 4.03 Å and all at 4.23 Å", "energy_meV_per_magnetic_atom": -84}, {"order": "parallel spins", "energy_meV_per_magnetic_atom": 0}]}, "ground_state": {"method": "r²SCAN", "program": "dft", "energy_above_hull_meV_per_atom": 132}, "notes_on_the_results": {"notes": ["By their coarse meshes of k-points, the list's energies can be several meV off.", "Spins are parallel out to 2.83 Å, and opposed in all of the Cr–Cr pairs at 4.03 Å and in all at 4.23 Å. The spins form alternating (101) layers, 3.2 Å apart.", "This is the lowest state found from 25 collinear starts. The list's distances and energies, per Cr, are from rougher runs with fewer k-points, on one structure close to the final one. With the two compared states relaxed and with the full k-points, this state lies 81 meV per Cr below parallel spins. The list leaves out further states, from −62 up."]}}